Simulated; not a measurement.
{"formula": "CaCrF5", "space_group": "C2/c", "property": "vacancy", "of": {"defect": "Cr vacancy", "charge": 0}, "method": {"name": "r²SCAN+U (U = 1 eV on Cr) supercell, relaxed in a fixed cell", "program": "dft", "known_error": ""}, "notes": ["Only the neutral defect was calculated, though in a crystal with a gap a charged one may cost less.", "The remaining notes are on the crystal's structure and ground state.", "In our tests on five chlorides and bromides, the gap in r²SCAN with a U was up to 1.5 eV too narrow. We have tested no fluoride, whose gap may be several eV too narrow.", "r²SCAN+U can choose the wrong magnetic order, or give one to a crystal that really has none."], "structure": {"cell": {"a": 8.966, "b": 6.459, "c": 7.535, "beta": 114.91}, "sites": [["Ca", "4e", 0, 0.4554, 0.25], ["Cr", "4a", 0, 0, 0], ["F", "4e", 0, 0.0755, 0.25], ["F", "8f", 0.0124, 0.2933, 0.9712], ["F", "8f", 0.2299, 0.0219, 0.6186]], "relaxed_in": "r²SCAN+U (U = 1 eV on Cr)", "starting_structure": "a measured one from the Crystallography Open Database"}, "values": {"formation_energy_with_its_atom_put_in_its_element_eV": null, "element_as": null, "change_of_net_moment_muB": null}, "ground_state": {"method": "r²SCAN+U", "program": "dft", "energy_above_hull_meV_per_atom": 7, "magnetic_order": "antiferromagnetic"}, "notes_on_the_results": {"notes": ["Its energy isn't settled. Of the 37 atoms over 5.5 Å away, it moves 2 by more than the 0.5 Å that is allowed. The largest such move is F's 0.57 Å, so the supercell may be too small for it, or the crystal unstable. In a supercell of 84 atoms that repeats every 10.8 Å, the calculation gave 10.86 eV for the vacancy, against Cr's fitted energy. The cell's net moment changed by 0.28 μB. A lone vacancy's energy in this crystal may be very different, so nothing here counts as a value. A learned potential (PET-OMat) gave DFT its first guess. Four further starting structures for DFT had a new bond between two of the vacancy's anions, or one anion moved into the empty site. Those gave no clearly lower form."]}, "run_times": {"this_property": ["The learned potential PET-OMat, relaxations of a supercell with a vacancy (83 atoms, 1 defect position): 2.2 min on 16 vCPUs (AMD EPYC).", "r²SCAN+U relaxation in a fixed cell, 19 runs (8 k-points, spin-polarised): from 2.2 min (83 atoms, 8 steps) to 16 min (83 atoms, 22 steps) on 16 vCPUs, summing to 2.5 h.", "r²SCAN+U single point (14 atoms, 48 k-points, spin-polarised): 26 s on 4 vCPUs (Intel Xeon).", "r²SCAN+U single point, 2 runs (spin-polarised): 26 s (14 atoms, 108 k-points) and 1.8 min (83 atoms, 18 k-points) on 16 vCPUs (Intel Xeon).", "Together these used 41 vCPU-hours.", "Its runs, timed or not, include those on the perfect crystal, but not any shared ones behind its element's energy."]}}